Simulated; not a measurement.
{"formula": "Mg2AlTi3S8", "space_group": "R-3m", "property": "band gap", "method": {"name": "HSE06, without phonons or spin–orbit coupling", "program": "dft", "known_error": "In our tests on 44 magnetic insulators of 3d metals, HSE06 missed the measured gap, mostly an edge of absorption, by 0.7 eV on average, and was usually too wide."}, "notes": ["The least direct gap is taken within one spin.", "HSE06's band edges were sought on its k-mesh, at points where the ground state's bands lie at or near their edges, and where its own levels pointed to a narrower gap. So a place that symmetry doesn't fix is usually taken from those bands, and is only rough.", "HSE06 can hold up moments and open a false gap in a compound that is really a metal, as many with one d electron or a mixed valence are.", "Coordinates of k are in the reciprocal axes of the conventional cell.", "The remaining notes are on the crystal's structure and ground state.", "Without a U, r²SCAN can turn an insulating sulfide or selenide with moments into a metal, as r²SCAN did GaV₄S₈ in our tests, though most such metals had no gap in HSE06 either.", "r²SCAN can give a metal moments that are too large, or that the real one lacks, and can choose the wrong order."], "caution": "The crystal's structure or ground state is in some doubt; see the notes after the results.", "values": {"band_gap_eV": 1.37, "gap_type": "indirect", "valence_top_at": "near k = (0.24, 0.34, 0.44)", "conduction_bottom_at": "Γ", "least_direct_gap_eV": 1.42, "least_direct_gap_at": "Γ", "sizes_of_the_largest_moments_within_atomic_spheres_μB": {"Ti": 0.81}}, "structure": {"cell": {"a": 7.262, "c": 18.126}, "sites": [["Mg", "6c", 0, 0, 0.3749], ["Al", "3a", 0, 0, 0], ["Ti", "9d", 0.5, 0, 0.5], ["S", "6c", 0, 0, 0.241], ["S", "18h", 0.1513, 0.8487, 0.084]], "relaxed_in": "r²SCAN", "starting_structure": "a calculated one from the Alexandria database"}, "ground_state": {"method": "r²SCAN", "program": "dft", "energy_above_hull_meV_per_atom": 69, "band_gap_eV": 0.0, "magnetic_order": "ferromagnetic", "kind_of_order_is_decided_in_this_method": false}, "notes_on_the_results": {"notes": ["Both edges belong to the majority spin.", "The structure was relaxed as a metal's, since r²SCAN leaves it no gap.", "The remaining notes are on the crystal's structure and ground state.", "The magnetic order is undecided, since an order that lay near or below parallel spins in rougher runs has no final run on this structure.", "A distortion to a lower symmetry strains the crystal by up to 0.5% and shifts atoms by up to 0.02 Å, which is averaged out in the structure that is given."]}, "run_times": {"this_property": ["HSE06 single point with band energies, 2 runs (14 atoms, 60 k-points, spin-polarised): 1.8 min (bands at 5 k-points) and 2.1 min (bands at 9 k-points) on 16 vCPUs (AMD EPYC)."]}}